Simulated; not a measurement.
{"formula": "VMoB2", "space_group": "Amm2", "property": "optical response and colour of a metal", "method": {"name": "r²SCAN", "program": "dft", "known_error": "In our tests on 21 metals, its reflectance near 633 nm missed the measured one by 4 percentage points in the median, but by 19 to 28 in copper, TiN and AuAl₂, and in an earlier test by 38 in VN."}, "notes": ["The spectrum is that of independent particles, without local fields or spin–orbit coupling. The free electrons' damping isn't calculated, but taken as 0.1 eV. The transitions between bands are smeared by 0.1 eV, and their lifetimes, which would smooth peaks and dips, are left out.", "A reflectance is a flat surface's at normal incidence, and the colour is that of its mirror reflection in daylight. They and ε are means over polarisations. The film is free-standing and has that mean ε, and the sunlight is AM1.5G. The sphere is far smaller than the wavelength, and a value for a range is a mean over photon energy.", "The lowest plasmon is taken as the first energy at which ε₁ rises through zero with an ε₂ under 2, or under 5 if that zero is sharp."], "structure": {"cell": {"a": 3.023, "b": 3.099, "c": 8.242}, "sites": [["V", "2a", 0, 0, 0], ["Mo", "2b", 0.5, 0, 0.2919], ["B", "2a", 0, 0, 0.7013], ["B", "2b", 0.5, 0, 0.5792]], "relaxed_in": "r²SCAN", "starting_structure": "a calculated one, made by putting other elements into a structure from the Materials Project or the Crystallography Open Database and relaxing it with the learned potential PET-OMat"}, "values": {"unscreened_plasma_energy_of_free_electrons_eV": 5.57, "least_unscreened_plasma_energy_over_polarisations_eV": 4.86, "polarisation_of_plasmon_and_onset": "along c", "lowest_plasmon_eV": null, "interband_onset_eV": null, "reflectance_percent": {"450 nm": 45, "550 nm": 54, "633 nm": 56, "650 nm": 56}, "permittivity_at_633_nm": {"ε1": -0.7, "ε2": 21}, "interband_ε2": {"0.5 eV": 58, "0.75 eV": 40, "1 eV": 30, "1.25 eV": 32, "1.5 eV": 25, "2 eV": 20, "3 eV": 14, "5 eV": 15}, "plasmonic_quality_−ε1/ε2_at_633_nm": 0.03, "colour_CIELAB": {"L*": 78, "a*": -1, "b*": 8, "C*": 8}, "sunlight_absorbed_by_an_opaque_piece_percent": 40, "daylight_through_a_10_nm_film_percent": 23, "width_of_hyperbolic_range_eV": 0.0, "absorption_of_a_small_sphere_in_water_um2_per_um3": {"400 to 700 nm": 14, "700 to 1350 nm": 5.0}, "mean_interband_ε2_from_800_to_2500_nm": 35}, "ground_state": {"method": "r²SCAN", "program": "dft", "energy_above_hull_meV_per_atom": 0, "magnetic_order": "none"}, "notes_on_the_results": {"notes": ["The free electrons' plasma energy is 5.57 eV (5.8 along a, 4.9 along b and 6.0 along c). The plasmon is given for light polarised along c, where the crystal conducts best. That polarisation's ε₁ first rises through zero at 1.61 eV, but with an ε₂ of 15 that is too damped to count as a plasmon. That polarisation has no plasmon up to 24 eV.", "Up to 8 eV, the mean ε₂ of the transitions between bands has a local peak of 16 at 4.0 eV. For light polarised along c, the ε₂ of the transitions between bands is already over 1 at 0.3 eV, the lowest energy that is looked at, so no onset is given.", "At 633 nm, by axis, ε is −7.8 + 21i along a, 1.1 + 23i along b and 4.7 + 20i along c. Depending on the polarisation, it reflects 63% along a, 55% along b and 50% along c, a contrast of 13 points.", "The absorption of a small sphere of it in water has no strong, clear peak between 0.5 and 5 eV, but rises to 34 μm² per μm³ by 5 eV. The sphere's plasmon needs ε₁ near −3.5 and a small ε₂.", "From 1.61 eV to 2.59 eV, ε₁ is negative for one polarisation and positive for another, and that is the widest of several such stretches. But to count as hyperbolic it has to be larger in size than ε₂ in both, and no such range is 0.05 eV wide. Within that stretch it comes nearest at 2.12 eV, where ε is −7.2 + 16i along a, 2.5 + 22i along b and 5.8 + 21i along c."]}, "run_times": {"this_property": ["r²SCAN single point with independent-particle optics (4 atoms, 1,512 k-points, 25 empty bands): 9.6 min on 4 vCPUs (AMD EPYC)."]}}